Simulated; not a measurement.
{"formula": "Cu3AsSeS3", "space_group": "Cm", "property": "surface energy and work function", "of": {"face": "(1 1 0)", "terminations": ["half a plane of Cu, with Se at 0.59 Å beneath it as cut", "half a plane of Cu, with S at 0.59 Å and Cu at 1.29 Å beneath it as cut"]}, "method": {"name": "r²SCAN on a slab", "program": "dft", "known_error": "In our r²SCAN tests, work functions were 0.2 eV too low on average and up to 0.7 (37 faces of 16 crystals), and five elements' mean surface energies within 21% of measurement; compounds' are untested."}, "notes": ["The surface stress is rough: in our test on one face of a metal, it went from 0.8 to 1.9 N/m with the mesh and the thickness.", "The cut leaves half of one plane on each side, and a face that ends in a whole plane can have very different values.", "The cut breaks 7.9 Cu–S (2.26 to 2.30 Å) and 4.7 Cu–Se (2.41 to 2.43 Å) bonds per nm², for the two new faces together.", "The slab's two sides differ, so its energy and stress are their means, and any pair of numbers is in the order of the terminations.", "The slab is bare and stoichiometric. A learned potential (PET-OMat) chose its cut and starting positions, from which r²SCAN relaxed it, with its middle held. A reconstruction may have been missed, and no other thickness was tried.", "The remaining notes are on the crystal's structure and ground state.", "r²SCAN puts Cu's and Ag's filled d levels too high, so such a compound's gap is typically 0.6 to 1.1 eV too narrow, and can close."], "caution": "Some of these results are doubtful; see the notes after them.", "structure": {"cell": {"a": 7.575, "b": 7.509, "c": 6.509, "beta": 125.25}, "sites": [["Cu", "2a", 0, 0, 0], ["Cu", "4b", 0.0046, 0.2646, 0.5262], ["As", "2a", 0.4894, 0, 0.0105], ["Se", "2a", 0.8767, 0, 0.2711], ["S", "2a", 0.3696, 0, 0.26], ["S", "4b", 0.3698, 0.2468, 0.7586]], "relaxed_in": "r²SCAN", "starting_structure": "a calculated one from the Open Quantum Materials Database", "slab": {"atoms": 48, "thickness_A": 14.3, "surface_cell": {"a": 6.51, "b": 9.96, "gamma": 102.4}}}, "values": {"mean_surface_energy_J_per_m2": 0.4, "work_function_eV": null, "mean_tensile_surface_stress_averaged_over_directions_N_per_m": -0.2, "outer_atoms_move_out_from_slab_middle_A": [{"Cu": -0.96}, {"Cu": -0.94}]}, "ground_state": {"method": "r²SCAN", "program": "dft", "energy_above_hull_meV_per_atom": 33, "magnetic_order": "none"}, "notes_on_the_results": {"notes": ["The crystal has next to no gap, but the slab has one of 0.26 eV, and its Fermi level is taken at the middle of that. So its levels are unreliable, and aren't given as values.", "Relaxing moves Cu atoms by up to 1.1 Å, so the values are of a face that has rearranged, and may no longer end as it was cut.", "The atoms of so soft a crystal can stay where the learned potential left them, with forces under the limit, so the outer atoms' moves are unsure.", "Another cut of this face gives 0.45 J/m², as the mean of its two sides."]}, "run_times": {"this_property": ["The learned potential PET-OMat, first guess at the structure, which DFT may not use (8 atoms): 9 s on 4 vCPUs (AMD EPYC).", "The learned potential PET-OMat, screening and relaxations of candidate slabs, 3 runs (at most 112 atoms): from 40 s (1 face) to 3.0 min (13 faces) on 16 vCPUs (Intel Xeon), summing to 4.5 min.", "r²SCAN relaxation in a fixed cell, 6 runs (cell with vacuum): from 48 s (24 atoms, 49 k-points, 5 steps) to 2.6 min (48 atoms, 25 k-points, 6 steps) on 16 vCPUs (AMD EPYC), summing to 11 min.", "r²SCAN single point, 11 runs: from 51 s (8 atoms, 1,540 k-points) to 3.5 min (24 atoms, 121 k-points, cell with vacuum) on 16 vCPUs (AMD EPYC), summing to 21 min.", "r²SCAN single point with band energies, 2 runs (cell with vacuum): 2.5 min (24 atoms, 121 k-points, bands at 38 k-points) and 4.7 min (48 atoms, 54 k-points, bands at 17 k-points) on 16 vCPUs (AMD EPYC).", "Together these used 12 vCPU-hours.", "These runs were for 6 cuts of its faces together."]}}